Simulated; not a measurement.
{"property": "binding energies and charge levels of a defect pair", "host": "rutile SnO₂", "formula": "SnO2", "space_group": "P4_2/mnm", "defect": "Sb on a site of Sn next to Sb on a site of Sn", "symbol": "Sb_Sn–Sb_Sn", "method": "The defects' values and the gaps are calculated by DFT, and not measured. The main ones are the hybrid HSE06's, with PBE0's and r²SCAN's beside them where those were obtained. The program is the DFT code, a plane-wave PAW code, at 420 eV, with one mean-value k-point in each supercell. In every functional the cell is held at r²SCAN's lattice, and the host's sites and the distances between them are r²SCAN's. At each charge r²SCAN relaxed many starts in the small cell (sites, bonds made or broken, spins and random moves), and the best of those in the main cell. HSE06 then relaxed the best few at the charges that might be stable, with further starts where a carrier might settle on one atom. PBE0, whose gap is wider, relaxed HSE06's lowest states again. Charged cells have Kumagai and Oba's correction (Phys. Rev. B 89, 195205), by our own code, with the static permittivity. Band edges are the perfect crystal's in the same functional, a hybrid's from a coarse mesh plus r²SCAN's change to a fine one, and they aren't shifted to the measured gap. As a check of the size, r²SCAN's lowest structures were relaxed again in the large cell. There is no spin–orbit coupling, dispersion term or vibrational energy. Each run's spin is collinear and fixed. Open shells with no net spin were tried only on dangling bonds in a covalent crystal, or where some moments had turned over by themselves. Holes on separate anions were mostly tried only with parallel spins, so their net spin is undecided.", "known_error": "Against 60 measured levels of pairs, most of them in Si and none a deep one in an oxide, this method's HSE06 missed by 0.09 eV on average and by at most 0.42, so close levels or spins may be in the wrong order, and 14 of the 60 came out metastable or at or beyond a band's edge. Against 18 measured binding energies HSE06 missed by 0.21 eV on average and by at most 0.74, nearly always binding too strongly. Other functionals' values weren't checked against measurements. Levels in wide-gap oxides and nitrides are probably less sure, since they move with the share of exact exchange. The large cell moved about 95% of r²SCAN's levels and bindings by 0.09 eV or less, though it tends to move a layered host's further. Searching 61 defects again, with three times the random moves, found a lower state in HSE06 for 5 of them, by 0.2 to 0.5 eV, and at 7 of 183 stable charges.", "definitions": "The two parts are nearest neighbours of their kinds of site, and an interstitial lies beside its partner or on an atom beside it. A binding energy is the separate parts' energy less the pair's, so it's positive where they attract. At a fixed charge the parts share it in the cheapest way that their counted states allow, which may leave a hole (h⁺) or an electron (e⁻) to the crystal. At a given Fermi level each has its own stable charge, and electrons come and go at that level. A neutral defect is the lowest of its neutral state and its charged ones with their carriers given to the crystal, at the band's edge or self-trapped. Each charge has the lowest sites, shape and spin that were found for it, so a level may join states on unlike sites. Levels are thermodynamic. Stable charges, structures and unlabelled values are HSE06's. A level at or just beyond an edge is of a localised state, and may lie inside the real gap, above all where HSE06's is too narrow. Another functional's values are for the same charges, from its own valence band, and may lie outside its own gap. They're left out where no such state was obtained in it, or its lowest isn't counted. A state isn't counted if a carrier has over 30% of its weight spread on the far half of the atoms, so shallow, hydrogen-like levels are missing, and such a donor or acceptor shows as charged across the gap. Nor is one in which the host breaks down at an extreme charge, by joining its anions with more holes than the parts bring or by further atoms leaving their sites, though most that have a milder charge's shape do count, as do most pairs with v_O at +2. Such states weren't searched in full. A state's energy is its cell's less the perfect cell's, with its electrons exchanged at the valence band's top and no reservoir for its atoms. Its nearest atoms are in Å from its middle. An atom's moment is the spin in its share of the cell, which can be a neighbour's dangling bond's. A small v is a vacancy.", "notes_with_values_in_HSE06_unless_they_name_another_method": [], "band_gap_eV": {"HSE06": 2.84, "PBE0": 3.55, "r2SCAN": 1.77}, "binding_energies": {"at_fixed_charge": [{"reaction": "Sb_Sn(+1) + Sb_Sn(+1) → Sb_Sn–Sb_Sn(+2)", "binding_eV": {"HSE06": -0.37, "PBE0": -0.37, "r2SCAN": -0.37, "r2SCAN_in_the_large_cell": -0.36}}], "by_fermi_level_in_HSE06": [{"fermi_level": "the valence band's top", "reaction": "Sb_Sn(+1) + Sb_Sn(+1) → Sb_Sn–Sb_Sn(+2)", "binding_eV": {"HSE06": -0.37}}, {"fermi_level": "mid-gap", "reaction": "Sb_Sn(+1) + Sb_Sn(+1) → Sb_Sn–Sb_Sn(+2)", "binding_eV": {"HSE06": -0.37}}, {"fermi_level": "the conduction band's bottom", "reaction": "Sb_Sn(+1) + Sb_Sn(+1) → Sb_Sn–Sb_Sn(+2)", "binding_eV": {"HSE06": -0.37}}], "between_neutral_defects_in_HSE06": {"binding_eV": {"HSE06": -0.37}, "with_their_carriers_in_the_crystal": ["Sb_Sn–Sb_Sn(+2)", "Sb_Sn(+1)"]}, "further_apart_in_r2SCAN": {"charge": 2, "about": "Some pairings beyond nearest neighbours, on the nearest pair's kinds of site, each relaxed once at its spin, with no search. A negative energy means that it's bound more strongly.", "pairings": [{"sites_apart_Å": 4.76, "energy_above_the_nearest_pair_eV": {"r2SCAN": -0.12}}, {"sites_apart_Å": 4.76, "energy_above_the_nearest_pair_eV": {"r2SCAN": -0.1}}]}}, "stable_charges_in_HSE06": [2], "charge_transition_levels": [], "parts_alone": {"Sb_Sn": {"stable_charges_in_HSE06": [1], "charge_transition_levels": []}}, "states": [{"method": "HSE06", "charge": 2, "stable_for_fermi_levels_eV": [0.0, 2.84], "net_spin_μB": 0, "structure": "One Sb lies on a 6-fold site of Sn, with 6 O at 1.99 to 2.04 Å. One Sb lies on a 6-fold site of Sn, with 6 O at 1.99 to 2.05 Å. Those two atoms are 3.74 Å apart.", "energy_eV": {"HSE06": -923.755}, "of_which_Kumagai_Oba_correction_eV": 0.636, "nearest_atoms": ["Sb -1.20 1.20 -0.80", "Sb 1.20 -1.20 0.80", "O -2.08 2.08 0.74", "O 2.61 -2.59 0.81", "O 2.06 -0.26 2.33", "O -2.60 -0.22 -0.79", "O 0.27 -2.06 2.33", "O 0.28 -2.09 -0.73", "O -2.10 2.10 -2.33", "O 2.09 -0.28 -0.73", "O 0.21 2.60 -0.78", "O -0.29 0.28 -2.32", "O -0.25 0.25 0.75"], "next_state_found": {"method": "HSE06", "higher_by_eV": {"HSE06": 0.14}, "net_spin_μB": 0, "structure": "One Sb lies on a 6-fold site of Sn, with 6 O at 1.99 to 2.04 Å. One Sb lies on a 6-fold site of Sn, with 6 O at 1.99 to 2.04 Å. Those two atoms are 3.21 Å apart."}}], "search": {"charges_tried": [0, 1, 2], "r2SCAN_relaxations_in_the_small_cell": 146, "r2SCAN_relaxations_in_the_main_cell": 7, "HSE06_relaxations": 2}, "host_crystal": {"lattice": "relaxed in r²SCAN", "primitive_cell_Å": ["0.0000 0.0000 3.2003", "4.7600 0.0000 0.0000", "0.0000 4.7600 0.0000"], "atoms_Å": ["Sn 0.0000 0.0000 0.0000", "Sn 2.3800 2.3800 1.6002", "O 1.4560 1.4560 0.0000", "O 3.3040 3.3040 0.0000", "O 0.9240 3.8361 1.6002", "O 3.8361 0.9240 1.6002"], "static_permittivity_in_r2SCAN_xx_yy_zz": [11.9, 11.9, 9.6], "supercells": {"small": {"atoms": 72, "nearest_image_Å": 9.6}, "main": {"atoms": 120, "nearest_image_Å": 12.4, "matrix": [[-2, 2, -1], [2, -1, -2], [-2, -2, 1]], "k_point": [0.188, -0.23, 0.25]}, "large": {"atoms": 288, "nearest_image_Å": 16.5}}}, "run_times": ["search of many r²SCAN relaxations, four at a time, in the small cell, 5 runs (72 atoms): 494 to 1,164 s each on 16 vCPUs (AMD EPYC).", "r²SCAN relaxation, in the main cell, 10 runs: 37 to 85 s each on 8 vCPUs (AMD EPYC, Intel Xeon).", "HSE06 band edges, in the primitive cell (6 atoms): 9 s on 32 vCPUs (AMD EPYC).", "r²SCAN band edges, in the primitive cell, 2 runs (6 atoms): 8 s each on 32 vCPUs (AMD EPYC).", "HSE06 relaxation, in the main cell, 3 runs: 5 to 6 s each on one H100.", "r²SCAN relaxation, in the large cell, 2 runs: 4 to 5 s each on one H100.", "PBE0 relaxation, in the main cell, 2 runs: 5 to 6 s each on one H100.", "PBE0 band edges, in the primitive cell (6 atoms): 8 s on 32 vCPUs (AMD EPYC)."]}